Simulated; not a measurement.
{"formula": "Rb2LiNd(BO3)2", "space_group": "Pbcm", "property": "elastic stiffness", "method": {"name": "r²SCAN, from the stresses under small strains with the atoms relaxed, at 0 K", "program": "our DFT code", "known_error": "In our tests of r²SCAN on semiconductors and insulators without moments, the bulk modulus was typically 6% from the measured one (167 crystals), and the shear modulus 4%, mostly too high (57)."}, "notes": ["The remaining notes are on the crystal's structure and ground state.", "Nd is calculated as trivalent, with its 4f electrons held in the core, so their moment and levels are left out. Its PAW file is pslibrary's, regenerated with an added f projector that was set by agreement with VASP.", "The gap in r²SCAN is usually too narrow, but the 4f levels that are left out, above all Pr's and Tb's, can really lie inside a wide gap, and make the real one narrower still."], "caution": "Some of these results are doubtful; see the notes after them.", "values": {"bulk_modulus_GPa": null, "shear_modulus_GPa": null, "young_modulus_GPa": null, "poisson_ratio": null, "elastically_stable": null, "elastic_constants_GPa": null, "density_g_per_cm3": 4.18}, "structure": {"cell": {"a": 7.103, "b": 9.709, "c": 10.134}, "sites": [["Rb", "8e", 0.2205, 0.0841, 0.0563], ["Li", "4d", 0.0485, 0.3489, 0.25], ["Nd", "4d", 0.3623, 0.7368, 0.25], ["B", "4c", 0.8084, 0.25, 0], ["B", "4d", 0.3397, 0.439, 0.25], ["O", "4c", 0.6118, 0.25, 0], ["O", "4d", 0.1852, 0.5243, 0.25], ["O", "4d", 0.3124, 0.2978, 0.25], ["O", "4d", 0.4811, 0.9942, 0.25], ["O", "8e", 0.1006, 0.6952, 0.6069]], "relaxed_in": "r²SCAN", "starting_structure": "a measured one from the Crystallography Open Database"}, "ground_state": {"method": "r²SCAN", "program": "our DFT code", "energy_above_hull_meV_per_atom": 0, "magnetic_order_without_4f_moments": "none"}, "notes_on_the_results": {"notes": ["A strain of about 1% moves atoms by up to 0.40 Å, too far for the stresses to be taken as linear in it, so there are no reliable elastic constants. The crystal is very soft along that motion, or unstable. Atoms of the site O2, counting that element's sites in the structure's order, move furthest, one of them roughly along c, under the strain ε₂ = −1%, ε₅ = +1.5% (x along a and y in the plane of a and b).", "A linear fit to the stresses all the same gives, in GPa, C₁₁ = 91.9, C₁₂ = 35.7, C₁₃ = 38.0, C₂₂ = 101, C₂₃ = 33.1, C₃₃ = 117, C₄₄ = 18.3, C₅₅ = 12.3, C₆₆ = 25.3 (atoms relaxed under strains of about 1%, x along a and y in the plane of a and b). Hill's mean of those gives a bulk modulus of 57.9 GPa and a shear modulus of 22.9 GPa. These numbers may be far off, and don't count as results."]}, "run_times": {"this_property": ["Our DFT code, r²SCAN relaxation in a fixed cell for the elastic constants, 6 runs (48 atoms, 24 k-points): from 35 s (6 steps) to 2.0 min (8 steps) on 16 vCPUs, summing to 7.8 min."]}}